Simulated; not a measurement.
{"formula": "Pd6GeSi2", "space_group": "P-62m", "property": "orbital make-up of the electronic states", "method": {"name": "r²SCAN, with Löwdin's projections of the states", "program": "our DFT code", "known_error": "In our tests on 61 crystals, our DFT code and VASP agreed within 0.05 eV on a centre and 1 point on a share nine times in ten, but another choice of orbitals often changes a share by 10 to 60% of itself, and typically moves a centre by 0.1 eV, or by 0.3 for an early metal's d and 0.7 for a metal's p."}, "notes": ["Our DFT code projects the states on free atoms' orbitals, made orthogonal by Löwdin's method, and our own script averages over energy, so counts and shares are approximate.", "A shell's centre is the mean energy of the middle 80% of its filled states, over all its element's atoms, and its marks are the means around their 10% and 90% points. Its count includes its share of the bonds, so a formally empty shell has one too.", "Energies are from the Fermi level, and states are counted down to −12 eV, or −17 for Ge 4s, Ge 4p and Si 3p. A shell may have gaps between its marks, so its centre is a mean and needn't be a level. Weight in a distant band can pull a mark far out, and the centre too.", "Densities of states are of both spins, and are converged to about 5%, except beside narrow peaks and in dips. Those at the Fermi level are averaged over about 0.1 eV, so beside a steep edge they take in its tail.", "The rest of the states lies in shells that aren't named, such as most elements' outer s, or in no orbital, as between the atoms. Most metals' empty p shells aren't projected on, so their neighbours' counts and shares take in part of that weight."], "caution": "The crystal's structure or ground state is in some doubt; see the notes after the results.", "values": {"filled_shells": {"Pd 4d": {"electrons_per_atom": 9.3, "centre_eV": -3.54, "lower_mark_eV": -5.7, "upper_mark_eV": -1.7}, "Ge 4s": {"electrons_per_atom": 1.4, "centre_eV": -9.59, "lower_mark_eV": -11.2, "upper_mark_eV": -2.1}, "Ge 4p": {"electrons_per_atom": 2.8, "centre_eV": -4.42, "lower_mark_eV": -6.6, "upper_mark_eV": -0.8}, "Si 3p": {"electrons_per_atom": 2.7, "centre_eV": -4.28, "lower_mark_eV": -6.4, "upper_mark_eV": -0.8}}, "states_at_the_fermi_level_per_eV_per_atom": 0.2, "mean_states_per_eV_per_atom_in_ranges_from_the_fermi_level": {"−1.5 to 0 eV": 0.44, "−0.3 to 0 eV": 0.23, "0 to 0.3 eV": 0.18, "0 to 1.5 eV": 0.24}, "shares_at_the_fermi_level_percent": {"Pd 4d": 39, "Si 3p": 29, "Ge 4p": 13, "Ge 4s": 2, "the rest": 17}, "states_at_the_fermi_level_per_eV_per_atom_of_its_element": {"Pd 4d": 0.11, "Ge 4s": 0.038, "Ge 4p": 0.22, "Si 3p": 0.26}}, "structure": {"cell": {"a": 6.527, "c": 3.53}, "sites": [["Pd", "3f", 0.3955, 0, 0], ["Pd", "3g", 0.7265, 0, 0.5], ["Ge", "1a", 0, 0, 0], ["Si", "2d", "1/3", "2/3", 0.5]], "relaxed_in": "r²SCAN", "starting_structure": "a calculated one from the Open Quantum Materials Database"}, "ground_state": {"method": "r²SCAN", "program": "our DFT code", "energy_above_hull_meV_per_atom": 37, "magnetic_order": "none"}, "notes_on_the_results": {"notes": ["Within 1.5 eV of the Fermi level the density of states, per eV and atom and averaged over about 0.1 eV, is highest (0.82) at the lower end of that range. Within 1.5 eV of the Fermi level it is lowest (0.12) at +0.45 eV.", "The remaining notes are on the crystal's structure and ground state.", "The crystal lies 37 meV per atom above another structure of this formula, one from our own calculations in space group P-6."]}, "run_times": {"this_property": ["Our DFT code, r²SCAN single point with density of states (9 atoms, 490 k-points, 2,736-point k-mesh for the density of states): 24 s on 16 vCPUs (AMD EPYC)."]}}